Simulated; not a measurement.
{"formula": "Y3ScO6", "space_group": "R-3", "property": "electronic permittivity and Born charges", "method": {"name": "HSE06 perturbation theory, with the ions held, on the structure from r²SCAN", "program": "dft", "known_error": "In our tests of HSE06 on 19 crystals without moments, the electronic permittivity was typically 2% from the measured one, and at worst 35% too low."}, "notes": ["The indices and the reflectance, at normal incidence, hold well below the gap and above the vibrations, and the polarisability is by Clausius and Mossotti's relation. A single permittivity is a mean over directions, and the single index and the reflectance follow from the mean electronic permittivity. The principal indices are listed lowest first, and the birefringence is their spread.", "Tensors have x along a and y in the plane of a and b, and a Born tensor is that of the atom at its site's listed position, with a row for each direction of the field. An element's sites are numbered in the structure's order.", "The structure's stability wasn't tested in HSE06.", "The remaining notes are on the crystal's structure and ground state.", "The gap in r²SCAN is typically 20 to 30% too narrow, by our tests."], "structure": {"cell": {"a": 9.444, "c": 10.956}, "sites": [["Y", "18f", 0.0412, 0.267, 0.2058], ["Sc", "3a", 0, 0, 0], ["Sc", "3b", 0, 0, 0.5], ["O", "18f", 0.0277, 0.1856, 0.8797], ["O", "18f", 0.0274, 0.2092, 0.4033]], "relaxed_in": "r²SCAN", "starting_structure": "a calculated one from the Materials Cloud three-dimensional crystals database, as copied in the data set Massive Atomic Diversity"}, "values": {"electronic_permittivity": 3.63, "refractive_index": 1.91, "principal_refractive_indices": [1.892, 1.912, 1.912], "birefringence": 0.02, "reflectance_below_the_gap": 0.097, "electronic_polarisability_Å3_per_formula_unit": 15.7, "electronic_permittivity_tensor": [[3.66, 0, 0], [0, 3.66, 0], [0, 0, 3.58]], "born_charges_e": [{"site": "Y", "mean": 3.61, "tensor": [[3.83, 0.06, 0.08], [0.08, 3.5, 0.02], [0.03, -0.07, 3.49]]}, {"site": "Sc1", "mean": 3.69, "tensor": [[3.37, -0.02, 0], [0.02, 3.37, 0], [0, 0, 4.34]]}, {"site": "Sc2", "mean": 3.72, "tensor": [[4.13, 0.14, 0], [-0.14, 4.13, 0], [0, 0, 2.92]]}, {"site": "O1", "mean": -2.43, "tensor": [[-2.57, 0.12, -0.17], [0.1, -2.78, 0.34], [-0.18, 0.36, -1.95]]}, {"site": "O2", "mean": -2.41, "tensor": [[-2.13, 0.01, -0.06], [0.04, -2.35, 0.34], [0.03, 0.33, -2.75]]}]}, "ground_state": {"method": "r²SCAN", "program": "dft", "energy_above_hull_meV_per_atom": 0, "magnetic_order": "none"}, "run_times": {"this_property": ["HSE06 single point (20 atoms, 3×3×3 k-mesh): 39 s on 16 vCPUs (Intel Xeon).", "HSE06 DFPT permittivity and Born charges with their ground state (20 atoms, 3×3×3 k-mesh): 4.6 min on 16 vCPUs (AMD EPYC).", "Together these used 85 vCPU-minutes."]}}